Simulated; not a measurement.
{"material": "Im-3m Fe(111) on P-3m1 ZrTe₂(0001)", "family": "joints between two conductors", "design": {"substrate": "ZrTe2", "film": "Fe", "fit": 1}, "method": "One abrupt interface between two stoichiometric slabs in vacuum, at 0 K, with the film strained to the substrate. Indices are on the axes of each space group's standard setting. Each crystal was relaxed beforehand in r²SCAN+rVV10 in VASP. The learned potential PET-MAD ranked its faces and endings, and with D3 chose the arrangement, and but for magnetic metals and some other magnets set the film's thinning and inner displacements and each slab's far face, which DFT holds as they are. r²SCAN+rVV10 in our DFT code (PAW, 480 eV, dipole correction) relaxed up to 6 Å on each side of the interface, and the same atoms of each slab alone, for up to three pairs of endings. The values are those of the pair with the highest work of separation less the cost of its two cuts, which is the potential's less what the bare slabs gain in DFT.", "check_against_measurements": {"summary": "The works were compared with published values for 30 pairs. The 6 pairs of solid elements, whose values rest on estimated surface energies, were 0.27 J/m² off (root mean square), but the 24 of a metal on a carbide, nitride or boride, mostly measured as liquid drops and then raised by 28% (the median by which the solid metals' calculated surface energies exceed their liquids' measured surface tensions), were 1.3 J/m² too high on average, and their differences hardly beat predicting none (1.15 against 1.26 J/m²). The work functions of 41 faces, nearly all of elements, were 0.31 eV off, and 0.11 eV too low on average. Works between other compounds, and the distance, are unchecked. About a fifth of the library was added after this comparison: most of its magnets, ordered alloys and semimetals, every crystal of over 24 atoms, and those with Pr, Nd or a noble gas.", "properties": {"work of separation": {"bar": "missed, with an error in a change of 1.18 J/m², against a bar of 0.45 and 1.44 for predicting no change", "least_change_taken_as_resolved": "1.45 J/m²"}, "contact potential": {"bar": "missed, with an error in a change of 0.41 eV, against a bar of 0.30 and 0.82 for predicting no change", "least_change_taken_as_resolved": "0.45 eV"}}}, "warnings": ["Nothing tests how far the two crystals would react in time, or whether this interface could be grown. Other faces, endings or oxygen contents can give very different values."], "caution": "Some of these results are doubtful; see the notes after them.", "substrate": {"formula": "ZrTe2", "space_group": "P-3m1", "lattice_lengths_A": [3.989, 3.989, 6.779], "face": "(0001)", "cells_in_the_ending": 1, "outer_planes_before_relaxing": "Te, Zr at 1.8 Å", "on_the_relaxed_bare_face": "each element's outermost atom lies at a depth of 0.0 Å for Te and 1.8 Å for Zr", "bare_work_function_eV": 5.01}, "film": {"formula": "Fe", "space_group": "Im-3m", "lattice_lengths_A": [2.855, 2.855, 2.855], "face": "(111)", "cells_in_the_ending": 1, "outer_planes_before_relaxing": "Fe, Fe at 0.8 Å, Fe at 1.6 Å, Fe at 2.5 Å", "note": "The lattice lengths are the unstrained crystal's, and the bare levels the strained film's.", "bare_work_function_eV": 3.84}, "fit": "1 cell of Fe(111) on 1 of ZrTe₂(0001), with [1-10] along [11-20], in 13.8 Å² and 20 atoms; the film is strained by −1.2% and −1.2% in the plane and +1.3% along its normal", "values": {"work_of_separation_J_per_m2": 2.12, "shortest_distance_across_A": 2.54, "contact_potential_eV": -1.18}, "standard_errors": {}, "definitions": {"work_of_separation_J_per_m2": "The energy to part the interface into two relaxed slabs, with the film still strained.", "shortest_distance_across_A": "The shortest distance between an atom of the substrate and one of the film.", "contact_potential_eV": "The film's work function less the substrate's, on the bare faces that join."}, "search": ["the learned potential PET-MAD, with D3's dispersion, relaxed 32 placings, and has a work of separation of 2.72 J/m² for this one", "ZrTe₂ ends, before relaxing and in one cell of its face, in Te, Zr at 1.8 Å", "the potential has no spin, and was given Cr in place of Fe", "in the search, ferromagnetic Fe kept its bulk's structure throughout"], "other_endings": [], "bonding": "shortest distance across 2.54 Å (Fe–Te, the film's atom first); contacts within 1.17 times their covalent radii and 0.7 Å of both atoms' shortest: Fe–Te 29.0 per nm² at 2.54–2.85 Å, Fe–Zr 7.3 per nm² at 3.50 Å", "structure": {"cell_A": [[3.989, 0.0, 0.0], [-1.994, 3.454, 0.0], [0.0, 0.0, 35.84]], "symbols": "Te Zr Te Te Zr Te Fe Fe Fe Fe Fe Fe Fe Fe Fe Fe Fe Fe Fe Fe", "substrate_atoms": 6, "positions_from_the_learned_potential_A": [[1.99, 1.15, 6.52], [1.98, 3.44, 8.29], [-0.01, 2.3, 10.05], [1.98, 1.14, 13.24], [1.98, 3.44, 14.97], [-0.02, 2.29, 16.77], [-0.02, 2.29, 29.32], [1.98, 3.44, 28.48], [1.98, 1.14, 27.65], [-0.02, 2.29, 26.81], [1.98, 3.44, 25.98], [1.98, 1.14, 25.14], [-0.02, 2.29, 24.31], [1.98, 3.44, 23.47], [1.98, 1.14, 22.64], [-0.02, 2.29, 21.8], [1.98, 3.44, 20.97], [1.98, 1.14, 20.13], [-0.02, 2.29, 19.3], [1.98, 3.44, 18.46]], "relaxed_positions_A": [[1.99, 1.15, 6.52], [1.98, 3.44, 8.29], [-0.01, 2.3, 10.05], [1.98, 1.14, 13.24], [1.98, 3.44, 14.99], [-0.02, 2.29, 16.82], [-0.02, 2.29, 29.28], [1.97, 3.44, 28.44], [1.97, 1.14, 27.61], [-0.02, 2.29, 26.77], [1.97, 3.44, 25.94], [1.97, 1.14, 25.1], [-0.02, 2.29, 24.27], [1.98, 3.44, 23.46], [1.97, 1.14, 22.62], [-0.02, 2.29, 21.78], [1.98, 3.44, 20.95], [1.98, 1.14, 20.08], [-0.02, 2.29, 19.36], [1.98, 3.44, 18.49]], "largest_force_eV_per_A": 0.079}, "notes_on_the_results": {"warnings": ["ZrTe₂ has few states at its Fermi level, which its faces, strain or doping can therefore move, and it's calculated without spin–orbit coupling."]}, "run_times": ["structure search with the learned potential PET-MAD and D3 (20 atoms): 49 s on 16 vCPUs (AMD EPYC).", "r²SCAN+rVV10 relaxation of a slab in our DFT code, 3 runs (6 to 20 atoms): 22 to 179 s each on 16 vCPUs (Intel Xeon).", "r²SCAN+rVV10 single point of a slab in our DFT code, 3 runs (6 to 20 atoms): 19 to 303 s each on 16 vCPUs (AMD EPYC, Intel Xeon)."]}